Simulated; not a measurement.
{"formula": "MgMn2Au9", "space_group": "P4/mmm", "property": "magnetic ground state among collinear orders", "method": {"name": "r²SCAN", "program": "dft", "known_error": "On metals of V to Ni other than oxides and halides in our tests, it told rightly whether a magnet has a net moment or is an antiferromagnet in 82 of 96, made strong magnets' net moments 14% too large on average, and gave moments to 13 of 22 that have no magnetic order. Its competing phases and elements may have used any of our builds. Put on one zero, their energies agreed within 0.13 meV per atom in nine of ten, but about one magnetic run in fifty ended in another state."}, "notes": ["The moments are spins alone, and a site's is that within a sphere whose radius is about 0.4 of its atom's shortest bond.", "A label such as Au2 counts that element's sites, in the structure's order.", "The values with spin–orbit coupling rest on a further run, with no atom moved and the spins started along c. All the others leave it out.", "Plain r²SCAN's moments in the antiferromagnetic metals that we tested were about right where the measured ones are large, but 1 to 2 μB too high where those are about 2 μB or less. Plain r²SCAN also gives moments, small or large, to many metals that have no magnetic order."], "caution": "Some of these results are doubtful; see the notes after them.", "values": {"magnetic_order": "antiferromagnetic", "kind_of_order_is_decided_in_this_method": true, "net_moment_μB_per_formula_unit": 0.0, "site_moments_μB": {"Mn": [4.4, -4.4], "Au2": [0.05, -0.05, 0.0]}, "with_spin_orbit": {"sizes_of_spin_moments_μB": {"Mn": 4.39}}, "without_it_on_the_same_k_points": {"sizes_of_spin_moments_μB": {"Mn": 4.4}}, "list_of_orders": [{"order": "the ground state's order (spins opposed in 2/5 of the Mn–Mn pairs at 4.10 Å and none at 8.19 Å)", "energy_meV_per_magnetic_atom": -38}, {"order": "spins opposed in 1/5 of the Mn–Mn pairs at 4.10 Å and all at 8.19 Å", "energy_meV_per_magnetic_atom": -37}, {"order": "spins opposed in 2/5 of the Mn–Mn pairs at 4.10 Å and all at 8.19 Å", "energy_meV_per_magnetic_atom": -33}, {"order": "spins opposed in 3/5 of the Mn–Mn pairs at 4.10 Å and all at 8.19 Å", "energy_meV_per_magnetic_atom": -31}, {"order": "parallel spins", "energy_meV_per_magnetic_atom": 0}, {"order": "spins opposed in all of the Mn–Mn pairs at 4.10 Å and none at 8.19 Å", "energy_meV_per_magnetic_atom": 20}]}, "structure": {"cell": {"a": 4.1, "c": 12.273}, "sites": [["Mg", "1a", 0, 0, 0], ["Mn", "2g", 0, 0, 0.3335], ["Au", "1c", 0.5, 0.5, 0], ["Au", "2e", 0, 0.5, 0.5], ["Au", "2h", 0.5, 0.5, 0.3342], ["Au", "4i", 0, 0.5, 0.1679]], "relaxed_in": "r²SCAN", "starting_structure": "a calculated one from the Alexandria database"}, "ground_state": {"method": "r²SCAN", "program": "dft", "energy_above_hull_meV_per_atom": 39}, "notes_on_the_results": {"notes": ["By their coarse meshes of k-points, the list's energies can be several meV off.", "Spins are opposed in 2/5 of the Mn–Mn pairs at 4.10 Å and in 3/4 at 5.79 Å. The spins form alternating (100) layers, 4.1 Å apart.", "This is the lowest state found from 12 collinear starts. The list's distances and energies, per Mn, are from rougher runs with fewer k-points, on the structure relaxed from parallel spins. With the full k-points, and relaxed only where that promised a gain, this state lies 45 meV per Mn below parallel spins. Relaxing this order promised next to no gain, so its structure is the one to which the parallel start relaxed. The list leaves out further states, from −27 up."]}}